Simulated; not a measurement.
{"formula": "MgBeSn2As4", "space_group": "I-4", "property": "point defect", "of": {"defect": "Mg on Be's site"}, "method": {"name": "HSE06 supercell at one k-point, with the atoms held where r²SCAN+rVV10 left them after a search in PBEsol, and corrected for its size", "program": "VASP 6.6.1, with our DFT code for the band gap and the permittivities, and pydefect 0.10.1 for the correction"}, "notes": ["Charges from +2 to −2 were calculated, in a supercell of 48 atoms whose images lie 10.9 Å apart. There, at one mean-value k-point, away from Γ, VASP relaxed 16 defect structures with PBEsol, and then, with r²SCAN+rVV10, the best at each charge that the defect held. A relaxation stops, often at its first step in the second functional, once it is predicted to gain under 4 meV more in the first or 8 meV in the second, and that gain is counted. One that runs out of steps may have up to 50 meV left. The size correction (after Kumagai and Oba) uses a static permittivity of 13.0 to 13.3 by axis.", "An electron that might trap itself beside it wasn't sought. Only the nearest neighbours are listed, so longer bonds may be left out.", "The remaining notes are on the crystal's structure and ground state.", "With spin–orbit coupling a gap in r²SCAN+rVV10 is usually too narrow, so it needn't be nearer the real one than the gap without."], "caution": "The crystal's structure or ground state is in some doubt; see the notes after the results.", "values": {"host_band_gap_eV": 1.27, "stable_charges": [0], "transition_levels": []}, "structure": {"cell": {"a": 5.787, "c": 11.729}, "sites": [["Mg", "2a", 0, 0, 0], ["Be", "2c", 0, 0.5, 0.25], ["Sn", "2b", 0, 0, 0.5], ["Sn", "2d", 0, 0.5, 0.75], ["As", "8g", 0.2217, 0.273, 0.1341]], "relaxed_in": "r²SCAN+rVV10", "starting_structure": "a calculated one from the Open Quantum Materials Database"}, "ground_state": {"method": "r²SCAN+rVV10", "program": "our DFT code", "energy_above_hull_meV_per_atom": 23, "magnetic_order": "none"}, "notes_on_the_results": {"notes": ["VASP then ran HSE06 on one of the defect's structures and on the perfect cell, with the atoms held. Those are the states that were stable in r²SCAN or might become so, and the hybrid hasn't tested any other charge. The valence-band top is the perfect cell's highest level, moved by r²SCAN's step from its k-point to the true top, and the gap of 1.3 eV is HSE06's by our DFT code. These values leave out spin–orbit coupling, which narrows the ground state's gap by 0.10 eV.", "The defect is neutral at every Fermi level, with no level found in the gap. No positive state was found to be stable in the gap. No negative state was found to be stable in the gap.", "Counting from the valence-band top, the study from r²SCAN+rVV10's energies, in the same gap, has no level in the gap.", "At a charge of 0, it has 4 As at 2.54 Å, where Be had 4 As at 2.28 Å.", "The remaining notes are on the crystal's structure and ground state.", "At its size, the gap in r²SCAN+rVV10 is typically 20 to 40% too narrow, by our tests, and can be under half the real one."], "on_the_method": {"known_error": "This sort of defect wasn't checked systematically, but donors' levels deeper than 0.1 eV were 0.3 eV from measured ones on average, and anion vacancies' 0.5 eV."}}, "run_times": {"this_property": ["Our DFT code, r²SCAN single point, 2 runs (8 atoms): 7 s (200 k-points) and 8 s (4×4×4 k-mesh) on 4 vCPUs.", "Our DFT code, r²SCAN single point with band energies, 2 runs (8 atoms, 128 k-points): 10 s (bands at 8 k-points) and 16 s (bands at 97 k-points) on 4 vCPUs.", "Our DFT code, HSE06 single point with band energies (8 atoms, 75 k-points, bands at 2 k-points): 49 s on 16 vCPUs (AMD EPYC).", "Our DFT code, r²SCAN single point with band energies (8 atoms, 5×5×5 k-mesh, bands at 4 k-points): 8 s on 4 vCPUs (Intel Xeon 6975P-C).", "Our DFT code, r²SCAN DFPT Γ-point phonons, permittivity and Born charges with their ground state (8 atoms, 128 k-points, 9×9×9 k-mesh for the density and further k-points of its own for the field's response): 9.2 min on 4 vCPUs (Intel Xeon Platinum 8259CL).", "pydefect, finite-size charge corrections, 14 runs: 2 to 3 s each on 4 vCPUs (AMD EPYC), summing to 37 s.", "Its runs, timed or not, include those on the perfect crystal, and the semilocal search for the defect's structures."]}}